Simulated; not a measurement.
{"formula": "Ba2Sr2Au", "space_group": "P4/mmm", "property": "Bader charges", "method": {"name": "r²SCAN, with Bader's analysis of the density", "program": "our DFT code", "known_error": "In our tests on over 100 crystals, our DFT code's and VASP's mean charges of an element differed by 0.01 e in the median, and by about 0.3 e at most, in perchlorates, where our DFT code's match a calculation with all the electrons."}, "notes": ["Sites are numbered by element in the order of the structure's list, and are given only where an element's atoms differ by 0.05 e or more.", "A Bader charge is not an oxidation state: in a salt it's usually smaller, and in an alloy it also counts how the atoms share the space.", "Our own script averages the atoms' charges, and gives any maximum of the density on a bond between two like atoms of a non-metal or metalloid to those atoms.", "Electrons between the atoms, as in an electride, count as an atom's unless the density has a maximum there.", "The values leave out spin–orbit coupling."], "values": {"mean_charges_e": {"Ba": 0.49, "Sr": 0.65, "Au": -2.28}, "charges_of_unlike_sites_e": {"Ba1": 0.78, "Ba2": 0.19}, "mean_basin_volumes_Å3": {"Ba": 54.1, "Sr": 43.7, "Au": 61.2}}, "structure": {"cell": {"a": 6.298, "c": 6.476}, "sites": [["Ba", "1a", 0, 0, 0], ["Ba", "1c", 0.5, 0.5, 0], ["Sr", "2e", 0, 0.5, 0.5], ["Au", "1b", 0, 0, 0.5]], "relaxed_in": "r²SCAN", "starting_structure": "a calculated one from the Alexandria database"}, "ground_state": {"method": "r²SCAN", "program": "our DFT code", "energy_above_hull_meV_per_atom": 14, "magnetic_order": "none"}, "run_times": {"this_property": ["Our DFT code, r²SCAN single point with Bader charges (5 atoms, 320 k-points): 12 s on 4 vCPUs (AMD EPYC)."]}}